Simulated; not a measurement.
{"material": "amorphous Ge₂Ta₂O₉ on GaN", "family": "amorphous insulators on GaN and silicon carbide", "design": {"channel": "GaN", "host": "Ge", "guest": "Ta", "share": 0.5, "nitrogen": 0}, "what": "one cell of amorphous Ge₂Ta₂O₉", "formula": "Ta16Ge16O72", "method": "Quenched from the melt with the learned potential PET-MAD, which also gave the vibrations, and relaxed with its cell in r²SCAN (our DFT code). The gap with vibrations is from one snapshot, so its difference from the gap at rest is noisy. A gap is at Γ. It passes over one filled level for every 20 anions, and up to as many empty ones that are spread over fewer than ten atoms. The optical permittivity is from r²SCAN in VASP.", "check_against_measurements": {"summary": "Barriers for holes were compared with 18 photoemission values from three groups, mostly of simple oxides on GaN. A change of insulator within one group's values was 0.63 eV off, against 1.03 eV for predicting no change, but among the metal oxides alone it was hardly better than predicting no change. Barriers for electrons failed the same check (1.6 eV off, no better than no change), and oxynitrides, the interface's own dipole and the other properties are unchecked.", "properties": {"barrier for holes": {"bar": "missed, with an error in a change of 0.63 eV, where 0.5 was allowed and predicting no change gives 1.03", "least_change_taken_as_resolved": "0.65 eV"}}, "failed": {"barrier for electrons": "an error in a change of 1.63 eV, against a bar of 0.50 and 1.60 for predicting no change"}}, "known_limit": "Against 12 measured cases on GaN and SiC, ten of this method's conduction edges were within about 0.8 eV, as often high as low. MgO's was about 3 eV too low, and that of an oxide of Al and Ti 1.5 eV too high. So a change in the barrier for electrons between insulators was no better than predicting none.", "caveats": ["By our own rule, a cell is partly crystallised if its cations' strongest Bragg peak is over half a perfect crystal's. Glassy ones have 0.15 to 0.4 of it, and some lie between.", "The hybrid's gaps of these glasses can miss those of real films by about 2 eV either way. Silica's is 9.9 eV against a measured 8.9 (Afanas'ev and Stesmans, 2000), and MgO's barriers on GaN are 2.3 eV for holes and 0.1 for electrons, against a measured 1.2 and 2.8 (Supardan and colleagues, 2019)."], "quench_ps": 13.8, "partly_crystallised": false, "density_g_cm3": 4.719, "optical_permittivity_zz": 2.93, "gap_ev": {"r2scan": 4.381, "hse06": 5.524, "dielectric_dependent_pbe0": 7.185, "dielectric_dependent_pbe0_with_vibrations": 7.172}, "cations": {"Ge": {"anions_around": 4.0, "median_bond_angstrom": 1.749}, "Ta": {"anions_around": 5.25, "median_bond_angstrom": 1.928}}, "largest_force_left_ev_angstrom": 0.007, "structure_from_learned_potential": {"lattice_angstrom": [[12.173, 0.0, 0.0], [0.0, 12.173, 0.0], [0.0, 0.0, 12.173]], "sites_fractional": [["O", 0.8, 0.6942, 0.2624], ["Ge", 0.0044, 0.404, 0.2861], ["Ta", 0.1148, 0.1907, 0.4482], ["Ge", 0.3299, 0.5412, 0.9761], ["O", 0.9558, 0.7998, 0.1199], ["O", 0.0038, 0.2656, 0.5385], ["O", 0.25, 0.2233, 0.7515], ["Ge", 0.6157, 0.8901, 0.4607], ["Ge", 0.2896, 0.1605, 0.8743], ["O", 0.8615, 0.498, 0.6262], ["O", 0.4359, 0.3386, 0.7024], ["O", 0.5993, 0.4356, 0.5866], ["Ge", 0.8691, 0.5708, 0.7535], ["Ta", 0.3284, 0.8792, 0.8272], ["O", 0.7923, 0.4921, 0.8419], ["O", 0.4513, 0.8966, 0.921], ["O", 0.0085, 0.5767, 0.7926], ["O", 0.7844, 0.3158, 0.4802], ["Ta", 0.2323, 0.5613, 0.5534], ["O", 0.414, 0.2831, 0.1503], ["Ta", 0.4479, 0.805, 0.2556], ["Ge", 0.8701, 0.2515, 0.5793], ["O", 0.211, 0.5742, 0.9031], ["O", 0.2901, 0.9107, 0.6731], ["O", 0.6409, 0.3352, 0.7982], ["O", 0.8241, 0.1147, 0.5679], ["O", 0.2276, 0.2531, 0.5275], ["O", 0.3024, 0.5299, 0.1124], ["O", 0.0807, 0.5166, 0.5592], ["Ge", 0.9875, 0.9395, 0.5444], ["O", 0.2561, 0.9003, 0.4336], ["O", 0.7956, 0.1658, 0.8992], ["Ta", 0.1263, 0.6726, 0.817], ["O", 0.9274, 0.36, 0.9355], ["O", 0.9011, 0.6684, 0.5065], ["O", 0.4946, 0.8596, 0.3924], ["O", 0.1856, 0.6832, 0.6764], ["Ge", 0.0695, 0.7925, 0.2113], ["O", 0.4101, 0.7569, 0.7557], ["O", 0.1064, 0.482, 0.2273], ["O", 0.9094, 0.9281, 0.6634], ["O", 0.4331, 0.6386, 0.955], ["Ta", 0.7871, 0.3176, 0.8562], ["O", 0.6767, 0.4831, 0.3757], ["O", 0.2689, 0.0207, 0.8647], ["O", 0.2361, 0.237, 0.9884], ["Ge", 0.9481, 0.5307, 0.5167], ["O", 0.0615, 0.2798, 0.3303], ["O", 0.7091, 0.7843, 0.4414], ["Ge", 0.3714, 0.2903, 0.0138], ["O", 0.0832, 0.8317, 0.5587], ["O", 0.7295, 0.7838, 0.043], ["Ta", 0.6479, 0.5648, 0.2485], ["O", 0.6076, 0.7482, 0.8717], ["O", 0.7324, 0.3663, 0.0055], ["O", 0.6021, 0.2104, 0.5441], ["O", 0.8967, 0.9089, 0.4377], ["O", 0.321, 0.6956, 0.5317], ["O", 0.2042, 0.104, 0.3469], ["Ge", 0.2332, 0.9701, 0.3076], ["O", 0.5231, 0.8402, 0.1212], ["O", 0.2243, 0.7908, 0.8864], ["O", 0.5304, 0.5525, 0.7568], ["O", 0.2214, 0.4602, 0.7003], ["O", 0.8288, 0.9206, 0.8636], ["Ta", 0.8587, 0.4427, 0.0433], ["Ta", 0.6722, 0.0778, 0.5784], ["Ta", 0.8371, 0.7018, 0.1062], ["Ta", 0.6345, 0.3525, 0.4664], ["O", 0.9272, 0.474, 0.3868], ["O", 0.8276, 0.7107, 0.7424], ["Ge", 0.4953, 0.6695, 0.828], ["O", 0.4265, 0.1911, 0.9212], ["O", 0.0246, 0.795, 0.8267], ["Ge", 0.7454, 0.039, 0.8583], ["O", 0.0013, 0.7494, 0.329], ["Ge", 0.4439, 0.3806, 0.2519], ["O", 0.7437, 0.5564, 0.1247], ["O", 0.6744, 0.0188, 0.4283], ["O", 0.3513, 0.6931, 0.2709], ["Ge", 0.553, 0.4166, 0.7239], ["O", 0.0615, 0.0568, 0.5141], ["O", 0.5392, 0.4742, 0.1928], ["Ta", 0.2381, 0.8216, 0.5619], ["O", 0.8502, 0.291, 0.7144], ["O", 0.9134, 0.5947, 0.0223], ["O", 0.331, 0.4479, 0.5304], ["O", 0.5713, 0.6915, 0.2682], ["O", 0.3894, 0.4145, 0.9415], ["O", 0.6525, 0.9942, 0.9606], ["Ta", 0.2356, 0.5698, 0.2505], ["O", 0.3328, 0.4496, 0.3029], ["O", 0.3488, 0.9291, 0.2343], ["O", 0.1977, 0.5878, 0.4027], ["Ta", 0.8604, 0.7627, 0.3973], ["Ta", 0.59, 0.8567, 0.9831], ["Ge", 0.8984, 0.8337, 0.7723], ["O", 0.6785, 0.0672, 0.7355], ["O", 0.9088, 0.3861, 0.1787], ["O", 0.1616, 0.6938, 0.1738], ["O", 0.5937, 0.9346, 0.5957], ["O", 0.5239, 0.3213, 0.3581], ["O", 0.1174, 0.9258, 0.2342], ["Ta", 0.2912, 0.3384, 0.651]]}, "structure_after_r2scan": {"lattice_angstrom": [[12.444, 0.277, -0.208], [0.277, 11.795, 0.022], [-0.208, 0.022, 12.498]], "sites_fractional": [["O", 0.8019, 0.6994, 0.2651], ["Ge", 0.0139, 0.4087, 0.2827], ["Ta", 0.111, 0.1946, 0.4612], ["Ge", 0.318, 0.5399, 0.9784], ["O", 0.9473, 0.8001, 0.1269], ["O", 0.9942, 0.2802, 0.5342], ["O", 0.255, 0.234, 0.7706], ["Ge", 0.6177, 0.8891, 0.4564], ["Ge", 0.2909, 0.1592, 0.8881], ["O", 0.8766, 0.4821, 0.6097], ["O", 0.4419, 0.3265, 0.7034], ["O", 0.5909, 0.4444, 0.5939], ["Ge", 0.874, 0.5607, 0.7316], ["Ta", 0.3236, 0.8766, 0.8171], ["O", 0.7923, 0.485, 0.809], ["O", 0.4435, 0.8976, 0.9155], ["O", 0.0112, 0.5625, 0.7714], ["O", 0.7787, 0.325, 0.4862], ["Ta", 0.2377, 0.5563, 0.5446], ["O", 0.4306, 0.284, 0.1545], ["Ta", 0.4461, 0.8166, 0.2506], ["Ge", 0.869, 0.2561, 0.5813], ["O", 0.1983, 0.5666, 0.9035], ["O", 0.2872, 0.9143, 0.6666], ["O", 0.6483, 0.3226, 0.7932], ["O", 0.8267, 0.1158, 0.5603], ["O", 0.2195, 0.2459, 0.5504], ["O", 0.2897, 0.5308, 0.1104], ["O", 0.0937, 0.5002, 0.5362], ["Ge", 0.9784, 0.9453, 0.5487], ["O", 0.2495, 0.8835, 0.4302], ["O", 0.7974, 0.159, 0.8981], ["Ta", 0.1238, 0.6605, 0.7999], ["O", 0.9283, 0.3606, 0.9347], ["O", 0.9136, 0.6643, 0.5058], ["O", 0.4976, 0.8662, 0.3859], ["O", 0.1753, 0.6793, 0.6611], ["Ge", 0.0589, 0.8006, 0.2186], ["O", 0.4161, 0.7544, 0.7569], ["O", 0.1147, 0.4886, 0.2364], ["O", 0.9076, 0.9311, 0.6658], ["O", 0.411, 0.6428, 0.9561], ["Ta", 0.794, 0.3167, 0.8514], ["O", 0.6692, 0.4985, 0.3865], ["O", 0.2611, 0.0206, 0.8636], ["O", 0.2439, 0.2349, 0.0028], ["Ge", 0.9591, 0.5188, 0.5059], ["O", 0.07, 0.284, 0.3381], ["O", 0.7129, 0.7788, 0.439], ["Ge", 0.3772, 0.2859, 0.0242], ["O", 0.0803, 0.8382, 0.5588], ["O", 0.7194, 0.7962, 0.0569], ["Ta", 0.6551, 0.5719, 0.2539], ["O", 0.5974, 0.7327, 0.8994], ["O", 0.738, 0.3776, 0.9937], ["O", 0.6064, 0.2168, 0.5464], ["O", 0.8892, 0.912, 0.4439], ["O", 0.3262, 0.6896, 0.5468], ["O", 0.2003, 0.1022, 0.3679], ["Ge", 0.2228, 0.9687, 0.3147], ["O", 0.5114, 0.8623, 0.1206], ["O", 0.222, 0.7839, 0.8605], ["O", 0.5236, 0.5364, 0.7825], ["O", 0.234, 0.4695, 0.6999], ["O", 0.8242, 0.9076, 0.8589], ["Ta", 0.8627, 0.4422, 0.0435], ["Ta", 0.6796, 0.0778, 0.5737], ["Ta", 0.8293, 0.7056, 0.1113], ["Ta", 0.6318, 0.3636, 0.4734], ["O", 0.9283, 0.4781, 0.3743], ["O", 0.8292, 0.7058, 0.7226], ["Ge", 0.4886, 0.662, 0.8428], ["O", 0.4271, 0.1798, 0.9345], ["O", 0.02, 0.7822, 0.8217], ["Ge", 0.7427, 0.0341, 0.8532], ["O", 0.9986, 0.7532, 0.3323], ["Ge", 0.4584, 0.3866, 0.2516], ["O", 0.7536, 0.5529, 0.1382], ["O", 0.6733, 0.0205, 0.4264], ["O", 0.3596, 0.6971, 0.2586], ["Ge", 0.5538, 0.4077, 0.7249], ["O", 0.0503, 0.0634, 0.5207], ["O", 0.5508, 0.4793, 0.1963], ["Ta", 0.2326, 0.8182, 0.5633], ["O", 0.8578, 0.2777, 0.7172], ["O", 0.8958, 0.5984, 0.0148], ["O", 0.3307, 0.432, 0.5302], ["O", 0.5764, 0.7042, 0.2576], ["O", 0.386, 0.4111, 0.9493], ["O", 0.6445, 0.9946, 0.9435], ["Ta", 0.2418, 0.578, 0.25], ["O", 0.3483, 0.4587, 0.3007], ["O", 0.3355, 0.9386, 0.2399], ["O", 0.2106, 0.6024, 0.399], ["Ta", 0.8623, 0.7623, 0.4001], ["Ta", 0.5779, 0.8638, 0.9863], ["Ge", 0.8951, 0.8273, 0.7652], ["O", 0.6876, 0.0672, 0.7272], ["O", 0.9264, 0.383, 0.1728], ["O", 0.1609, 0.7082, 0.1831], ["O", 0.6034, 0.9323, 0.5893], ["O", 0.535, 0.3241, 0.359], ["O", 0.1042, 0.9365, 0.2436], ["Ta", 0.2957, 0.3342, 0.661]]}, "run_times": ["r²SCAN and HSE06 on the channel's crystal in our DFT code (4 atoms): 11 s on 16 vCPUs (Intel Xeon).", "melt, quench and vibrations of the glass with PET-MAD, 6 runs (104 atoms): 2,083 to 2,254 s each on 4 vCPUs (AMD EPYC).", "r²SCAN relaxation of the glass in our DFT code, 6 runs (104 atoms): 156 to 1,776 s each on 16 vCPUs (AMD EPYC, Intel Xeon).", "levels of the glass in our DFT code, once with HSE06 and twice with dielectric-dependent PBE0, 6 runs (104 atoms): 282 to 1,200 s each on 16 vCPUs (AMD EPYC, Intel Xeon).", "melt and quench of the insulator on the channel with PET-MAD, 10 runs (281 atoms): 874 to 1,726 s each on 16 vCPUs (AMD EPYC, Intel Xeon).", "r²SCAN relaxation of the stack in our DFT code, 10 runs (371 atoms): 359 to 743 s each on 16 vCPUs (AMD EPYC, Intel Xeon)."]}